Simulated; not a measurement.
{"formula": "Ba2CuAuSb2", "space_group": "P-6m2", "property": "band gap", "method": {"name": "HSE06, without phonons or spin–orbit coupling, but for the values that name the coupling", "program": "dft", "known_error": "In our tests on 80 compounds of Cu or Ag, HSE06 missed the measured gap by 0.35 eV on average, and was usually too narrow."}, "notes": ["The change that spin–orbit coupling makes to the gap is from HSE06 made self-consistent with it."], "caution": "Some of these results are doubtful; see the notes after them.", "values": {"band_gap_eV": 0.15, "gap_type": "indirect", "valence_top_at": "Γ", "conduction_bottom_at": "M", "least_direct_gap_eV": 0.22, "least_direct_gap_at": "Γ", "band_gap_with_spin_orbit_eV": 0.0}, "structure": {"cell": {"a": 4.691, "c": 9.384}, "sites": [["Ba", "2g", 0, 0, 0.2487], ["Cu", "1c", "1/3", "2/3", 0], ["Au", "1f", "2/3", "1/3", 0.5], ["Sb", "1d", "1/3", "2/3", 0.5], ["Sb", "1e", "2/3", "1/3", 0]], "relaxed_in": "r²SCAN+rVV10", "starting_structure": "a calculated one from the Open Quantum Materials Database"}, "ground_state": {"method": "r²SCAN+rVV10", "program": "dft", "energy_above_hull_meV_per_atom": 11, "band_gap_eV": 0.0, "band_gap_with_spin_orbit_eV": 0.0, "magnetic_order": "none"}, "notes_on_the_results": {"notes": ["With the coupling, any gap is under 0.05 eV.", "The remaining notes are on the crystal's structure and ground state.", "The crystal's relaxation began in space group P3m1 with 6 atoms in the primitive cell, and ended within 0.03 Å of the higher symmetry of space group P-6m2.", "The ground state's bands, in r²SCAN+rVV10, touch or overlap only slightly, and that functional can close a real gap.", "Spin–orbit coupling takes the ground state's density of states at the Fermi level from 0.05 to 0.02 per eV per atom."]}, "run_times": {"this_property": ["HSE06 single point with band energies, 3 runs (6 atoms, 108 k-points, bands at 4 k-points): 34 to 40 s each on 16 vCPUs (AMD EPYC), summing to 1.9 min.", "HSE06+SOC single point with band energies (6 atoms, 108 k-points, bands at 1 k-point): 5.1 min on 16 vCPUs (AMD EPYC).", "Together these used 1.8 vCPU-hours."]}}